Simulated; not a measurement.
{"formula": "KSb3O4Br2", "space_group": "Amm2", "property": "orbital make-up of the electronic states", "method": {"name": "r²SCAN, with Löwdin's projections of the states", "program": "our DFT code", "known_error": "In our tests on 61 crystals, our DFT code and VASP agreed within 0.05 eV on a centre and 1 point on a share nine times in ten, but another choice of orbitals often changes a share by 10 to 60% of itself, and typically moves a centre by 0.1 eV, or by 0.3 for an early metal's d and 0.7 for a metal's p."}, "notes": ["Our DFT code projects the states on free atoms' orbitals, made orthogonal by Löwdin's method, and our own script averages over energy, so counts and shares are approximate.", "A shell's centre is the mean energy of the middle 80% of its filled states, over all its element's atoms, and its marks are the means around their 10% and 90% points. Its count includes its share of the bonds, so a formally empty shell has one too.", "What a shell has below the lowest energy that is counted, as in the 2s bands of N, O and F, is left out, so its count can be short.", "Energies are from the valence-band top, and states are counted down to −12 eV, or −17 for K 3p and Sb 5s. A shell may have gaps between its marks, so its centre is a mean and needn't be a level. Weight in a distant band can pull a mark far out, and the centre too.", "The shares of the highest filled and the lowest empty state are means over any states that are degenerate with them. Those within 0.3 eV can differ, since a flatter band nearby can outweigh that state.", "The rest of the states lies in shells that aren't named, such as most elements' outer s, or in no orbital, as between the atoms. Most metals' empty p shells aren't projected on, so their neighbours' counts and shares take in part of that weight.", "These states are calculated without spin–orbit coupling, which would split Br 4p and Sb 5p.", "The remaining notes are on the crystal's structure and ground state.", "The gap in r²SCAN is typically 20 to 30% too narrow, by our tests."], "structure": {"cell": {"a": 5.447, "b": 5.443, "c": 13.225}, "sites": [["K", "2a", 0, 0, 0], ["Sb", "2a", 0, 0, 0.284], ["Sb", "2b", 0.5, 0, 0.4389], ["Sb", "2b", 0.5, 0, 0.7815], ["O", "8f", 0.2633, 0.236, 0.3601], ["Br", "2a", 0, 0, 0.6387], ["Br", "2b", 0.5, 0, 0.1234]], "relaxed_in": "r²SCAN", "starting_structure": "a calculated one, made by putting other elements into a structure from the Materials Project or the Crystallography Open Database and relaxing it with the learned potential PET-OMat"}, "values": {"filled_shells": {"K 3p": {"electrons_per_atom": 6.0, "centre_eV": -12.04, "lower_mark_eV": -12.1, "upper_mark_eV": -12.0}, "Sb 5s": {"electrons_per_atom": 1.7, "centre_eV": -6.68, "lower_mark_eV": -9.7, "upper_mark_eV": -0.6}, "Sb 5p": {"electrons_per_atom": 1.5, "centre_eV": -3.92, "lower_mark_eV": -5.9, "upper_mark_eV": -1.2}, "O 2p": {"electrons_per_atom": 5.0, "centre_eV": -3.68, "lower_mark_eV": -7.4, "upper_mark_eV": -1.5}, "Br 4p": {"electrons_per_atom": 5.6, "centre_eV": -1.51, "lower_mark_eV": -3.1, "upper_mark_eV": -0.6}}, "shares_within_0.3_eV_of_the_valence_band_top_percent": {"Br 4p": 38, "O 2p": 30, "Sb 5s": 22, "Sb 5p": 8, "the rest": 2}, "shares_within_0.3_eV_of_the_conduction_band_bottom_percent": {"Sb 5p": 74, "Br 4p": 5, "Sb 5s": 3, "O 2p": 3, "the rest": 15}, "shares_of_the_highest_filled_state_percent": {"Br 4p": 37, "O 2p": 29, "Sb 5s": 24, "Sb 5p": 9, "the rest": 1}, "shares_of_the_lowest_empty_state_percent": {"Sb 5p": 73, "Sb 5s": 5, "O 2p": 3, "Br 4p": 3, "the rest": 16}}, "ground_state": {"method": "r²SCAN", "program": "our DFT code", "energy_above_hull_meV_per_atom": 54, "magnetic_order": "none"}, "notes_on_the_results": {"notes": ["The highest energy at which K 3p holds most of the states is −11.94 eV, and the next band begins 1.75 eV above that."]}, "run_times": {"this_property": ["Our DFT code, r²SCAN single point with density of states (10 atoms, 5×5×5 k-mesh, 1,210-point k-mesh for the density of states): 37 s on 16 vCPUs (Intel Xeon)."]}}